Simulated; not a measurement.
{"formula": "SbSI", "space_group": "Pnma", "property": "relaxed structure and ground state", "method": {"name": "optB88-vdW", "program": "VASP 6.6.1", "in_general": "The crystal is relaxed with density functional theory in VASP, a plane-wave PAW code, using optB88-vdW, a nonlocal van der Waals functional, with spin. DFT starts from a learned potential's guess (PET-MAD or PET-OMat) where that lies near the starting structure, and from the starting structure too where the guess goes far. A few collinear magnetic orders are tried wherever a moment survives, and the relaxation keeps the starting symmetry unless such an order lowers it. All this is at 0 K, for perfectly ordered crystals, without zero-point energy, spin–orbit coupling or a Hubbard U. VASP gives the energies, forces and stresses, and our own optimiser moves the atoms and the cell, with the stress corrected for the finite cutoff.", "caveats": ["Spin–orbit coupling, which is left out, may narrow this gap. In our tests on 207 iodides, pooled over methods from PBE and r²SCAN to hybrids and G₀W₀, it took 0.2 eV off the gap in the median, and up to 0.5."]}, "structure": {"cell": {"a": 8.654, "b": 4.116, "c": 10.363}, "sites": [["Sb", "4c", 0.1184, 0.25, 0.124], ["S", "4c", 0.3433, 0.25, 0.4551], ["I", "4c", 0.0115, 0.25, 0.6725]], "relaxed_in": "optB88-vdW", "starting_structure": "a measured one from the Crystallography Open Database", "before_relaxation": {"space_group": "Pnma", "cell": {"a": 8.52, "b": 4.1, "c": 10.13}, "sites": [["Sb", "4c", 0.1189, 0.25, 0.1243], ["S", "4c", 0.3404, 0.25, 0.4502], ["I", "4c", 0.008, 0.25, 0.6724]]}}, "values": {"volume_Å3_per_atom": 30.76, "density_g_per_cm3": 5.05, "formation_energy_eV_per_atom": -0.36, "band_gap_eV": 1.54, "least_direct_gap_eV": 1.62, "magnetic_order": "none"}, "measured": ["Measured at an unlisted temperature: a = 8.520 Å, b = 4.100 Å and c = 10.130 Å (Kikuchi et al., Journal of the Physical Society of Japan 23, 337, 1967; COD 1537520). The relaxed volume is 4.3% larger. In the measured cell, the relaxed fractional coordinates put every atom within 0.06 Å of its measured place."], "notes_on_the_results": {"notes": ["Relaxed SbSI: space group Pnma, 12 atoms in the primitive cell, 30.76 Å³ per atom, 5.05 g/cm³", "Neighbours: Sb has 3 S (1 at 2.52 and 2 at 2.72 Å) and 2 I at 3.15 Å. S has 3 Sb (1 at 2.52 and 2 at 2.72 Å). I has 2 Sb at 3.15 Å (81° apart). The shortest Sb–Sb distance is 3.88 Å.", "The strongest bonds, judged by their lengths, form chains, and the shortest contact between those is S–I at 3.65 Å.", "Formation energy: −0.360 eV per atom, from rhombohedral Sb (space group R-3m), orthorhombic S₈ (space group Fddd) and solid I₂ (space group Cmce).", "Magnetism: no moments survive from a start with parallel spins.", "Band gap (optB88-vdW): 1.54 eV, indirect, from a point near k = (0.5, 0.14, 0) to a point near k = (0.33, 0, 0.44). The least direct gap is 1.62 eV, at a point near k = (0.27, 0, 0.39). Spin–orbit coupling, which is left out, may narrow this gap. In our tests on 207 iodides, pooled over methods from PBE and r²SCAN to hybrids and G₀W₀, it took 0.2 eV off the gap in the median, and up to 0.5. Here k is in the reciprocal axes of the conventional cell."]}, "run_times": {"this_calculation": ["VASP, optB88-vdW single point (12 atoms, 12 k-points, spin-polarised, light settings): 76 s on 16 vCPUs (Intel Xeon).", "The learned potential PET-OMat, finite-difference Hessian to precondition DFT's relaxation, 2 runs (12 atoms): 9 to 10 s each on 4 vCPUs (AMD EPYC).", "VASP, optB88-vdW relaxation, 2 runs (12 atoms): 4.2 min (60 k-points, 3 steps) and 5.0 min (12 k-points, 5 steps) on 16 vCPUs (AMD EPYC).", "VASP, optB88-vdW single point with band energies (12 atoms, 36 k-points, bands at 198 k-points): 5.9 min on 16 vCPUs (AMD EPYC).", "Together these used 4.4 vCPU-hours."]}}